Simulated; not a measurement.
{"formula": "La6Bi2Sb3Se", "space_group": "C2/m", "property": "surface energy and work function", "of": {"face": "(1 0 0)", "termination": "La2BiSb, with La2SbSe at 3.22 Å beneath it as cut"}, "method": {"name": "r²SCAN+rVV10 on a slab", "program": "dft", "known_error": "In our r²SCAN tests, work functions were 0.2 eV too low on average and up to 0.7 (37 faces of 16 crystals), and five elements' mean surface energies within 21% of measurement; compounds' are untested."}, "notes": ["The surface stress is rough: in our test on one face of a metal, it went from 0.8 to 1.9 N/m with the mesh and the thickness.", "The cut breaks 4.7 La–Bi (3.29 Å) and 4.7 La–Sb (3.28 Å) bonds per nm², for the two new faces together.", "The slab is bare and stoichiometric. A learned potential (PET-OMat) chose its cut and starting positions, from which r²SCAN+rVV10 relaxed it. A reconstruction may have been missed, and no other thickness was tried.", "The values leave out spin–orbit coupling."], "values": {"surface_energy_J_per_m2": 0.65, "work_function_eV": 3.53, "tensile_surface_stress_averaged_over_directions_N_per_m": 0.8, "outer_atoms_move_out_from_slab_middle_A": {"La": {"least": -0.17, "greatest": -0.07}, "Bi": 0.1, "Sb": 0.01}}, "structure": {"cell": {"a": 19.998, "b": 4.59, "c": 9.192, "beta": 103.29}, "sites": [["La", "4i", 0.164, 0, 0.5786], ["La", "4i", 0.1656, 0, 0.086], ["La", "4i", 0.4981, 0, 0.7454], ["Bi", "4i", 0.3348, 0, 0.1688], ["Sb", "2a", 0, 0, 0], ["Sb", "4i", 0.3327, 0, 0.6651], ["Se", "2c", 0, 0, 0.5]], "relaxed_in": "r²SCAN+rVV10", "starting_structure": "a calculated one from the Alexandria database", "slab": {"atoms": 24, "thickness_A": 19.5, "surface_cell": {"a": 4.59, "b": 9.19, "gamma": 90.0}}}, "ground_state": {"method": "r²SCAN+rVV10", "program": "dft", "energy_above_hull_meV_per_atom": 8, "magnetic_order": "none"}, "run_times": {"this_property": ["The learned potential PET-OMat, first guess at the structure, which DFT may not use (12 atoms): 9 s on 4 vCPUs (AMD EPYC).", "The learned potential PET-OMat, screening and relaxations of candidate slabs, 3 runs (at most 112 atoms): from 28 s (1 face) to 3.8 min (17 faces) on 16 vCPUs, summing to 5.0 min.", "r²SCAN+rVV10 relaxation in a fixed cell, 4 runs (cell with vacuum): from 39 s to 1.8 min (both of those: 24 atoms, 32 k-points, 4 steps) on 16 vCPUs, summing to 5.5 min.", "r²SCAN+rVV10 single point, 8 runs: from 49 s (12 atoms, 600 k-points) to 2.6 min (48 atoms, 30 k-points, cell with vacuum) on 16 vCPUs, summing to 12 min.", "Together these used 6.1 vCPU-hours.", "These runs were for 4 cuts of its faces together."]}}